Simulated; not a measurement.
{"step": "CHOH* → CH* + OH*", "face": "Co(0001)", "about": "Part of a network of reactions for the thermal atomic layer deposition of Co on itself. The slab was cut from the crystal at rev-vdW-DF2's lattice (a = 2.478, c = 4.003 Å), and is 6.0 Å thick, with its lowest 50% of atoms held. It's a magnet in rev-vdW-DF2, with up to 1.7 μB on an atom, and the learned potentials that proposed its structures take no spin. In rev-vdW-DF2's tests of this slab with Cl, CO and an adatom, a finer k-mesh than the energies' moved an energy of adsorption by up to 0.02 eV (1.2%), a wider cell (where the site was the same) by 0.01 eV (0.7%), and more held layers by 0.02 eV (0.9%), where the percentages are of those energies' mean size. r²SCAN+rVV10 makes the clean slab a stronger magnet than rev-vdW-DF2 does (1.80 μB an atom against 1.67), and can stand apart on it: counted from CH₄ and H₂, it puts a C atom 0.67 eV higher, against at most 0.13 on the pure metals without spin.", "method": "Plane-wave PAW DFT in our DFT code. rev-vdW-DF2 made the structures and vibrations, from starts that learned potentials proposed, and r²SCAN+rVV10, optB88-vdW and RPBE are single points on those structures. optB88-vdW is close kin to rev-vdW-DF2, so their agreement shows little, and RPBE has no dispersion, so it binds large fragments too weakly. A star marks what is adsorbed. Each fragment is alone in its cell on a clean face, where a film that grows is crowded and rough. Energies are electronic, with no zero-point energy unless they say so. The slab is Co64, with its lowest 32 atoms held, in a cell of 0.85 nm² by 22.5 Å, with a dipole correction. Its k-mesh is 2×2 shifted for structures and 3×3 shifted for energies, which are extrapolated from a Gaussian smearing of 0.2 eV. Each energy had a search for lower electronic states. rev-vdW-DF2's also tested for a magnet, and the other methods have spin only where it found one. Wavenumbers are with the slab held still, so by the reduced mass the stretch of a bond to one of its atoms is too low, by up to about half where that atom is much the lighter. Reactants and products are each at their lowest found, and apart, from runs that aren't among those timed here. Atoms count as bonded within 1.22 times the sum of their covalent radii plus 0.1 Å, and hollows of different stacking aren't told apart.", "search": "The learned potential PET-MAD began 18 scans and 40 guesses with the bonds half made, and refined the lowest, which it also tried at 24 other places. Another learned potential climbed from 32 copies of the lowest tops. DFT tried 2 of the lowest paths, and a lower one may exist. Moves between sites and conformers are taken to be faster than the step. One calculator jumped between all these structures, which is the likely cause of any warning on its trajectory's energy.", "known_errors": ["Against 15 barriers of small molecules on Ru, Rh, Ir and NiAl, derived from measurements (three are those of functionals that match molecular beams, one of them RPBE), the mean absolute error was 0.41 eV (46% of the mean size) in rev-vdW-DF2, 0.50 (55%) in r²SCAN+rVV10, 0.35 (39%) in optB88-vdW and 0.16 (18%) in RPBE. On average rev-vdW-DF2 put the 7 from the gas 0.56 eV (77%) too low, the 5 splittings on the surface 0.29 eV (31%) too low and the 3 recombinations 0.28 eV (22%) too high. In rev-vdW-DF2, 29 differences between them of over 0.2 eV (0.87 on average) were 58% off, and 86% had the right sign. So rev-vdW-DF2 missed our pass mark (0.2 eV and 25%, with differences under 50% off and 85% right in sign). RPBE met it. Trends between faces are barely tested. No measured case had a halogen, a precursor or a large ligand, or was on Mo or a silicide.", "A random 162 steps were searched again on PET-MAD alone, about three times as hard and from another seed. In rev-vdW-DF2 its top was over 0.1 eV lower (about 14% of a typical barrier) in 24, and that much higher in 11. Only 10 of the lower ones were converged saddles that lead to the products, and those were at most 0.5 eV lower.", "As a test of the program alone, VASP made r²SCAN+rVV10 single points on the same structures for 1099 steps of smaller fragments without spin. Its barriers differed from our DFT code's by a mean 0.004 eV (0.6% of their mean size), and by at most 0.03."], "outcome": "The top is a saddle that was converged on DFT's forces, with a negative curvature along its mode. DFT relaxations from its two sides gave the structures before and after it. Those could stop at 0.05 eV/Å, so either may be a shelf and no true minimum.", "top_above_the_reactants_eV": {"rev-vdW-DF2": 0.61, "r²SCAN+rVV10": 0.63, "optB88-vdW": 0.52, "RPBE": 0.65, "range": "0.13 eV, 22% of their mean size (0.11 eV without RPBE)"}, "reaction_energy_eV": {"rev-vdW-DF2": -1.03, "r²SCAN+rVV10": -1.18, "optB88-vdW": -1.11, "RPBE": -0.82, "range": "0.36 eV, 35% of their mean size (0.15 eV without RPBE)", "signs": "agree"}, "rates": {"about": "By transition-state theory, at kT/h over the highest in free energy of the top and the two sides, with no tunnelling, diffusion or count of equivalent paths. Where two fragments meet, a constant is per site, and is to be multiplied by both coverages. The adsorbate's atoms vibrate harmonically on a rigid slab, with imaginary modes and those under 50 cm⁻¹ raised to that, which understates the entropy of what is loosely bound.", "°C": [200, 300, 400], "forward": {"rev-vdW-DF2_zero_point_change_to_the_top_eV": -0.03, "rev-vdW-DF2_prefactor_over_the_top_at_300_°C_per_s": "1.2e+13", "log10_rate_constant_per_s": {"rev-vdW-DF2": [6.9, 8.0, 8.8], "r²SCAN+rVV10": [6.6, 7.8, 8.6], "optB88-vdW": [7.8, 8.7, 9.4], "RPBE": [6.4, 7.6, 8.5], "range": [1.4, 1.1, 0.9], "range_without_RPBE": [1.2, 0.9, 0.8]}}, "backward": {"rev-vdW-DF2_zero_point_change_to_the_top_eV": -0.01, "rev-vdW-DF2_prefactor_over_the_top_at_300_°C_per_s": "4.7e+13", "log10_rate_constant_per_s": {"rev-vdW-DF2": [-3.6, -0.6, 1.6], "r²SCAN+rVV10": [-5.5, -2.1, 0.2], "optB88-vdW": [-3.6, -0.5, 1.6], "RPBE": [-1.9, 0.9, 2.8], "range": [3.6, 3.0, 2.6], "range_without_RPBE": [1.9, 1.6, 1.4]}}}, "in_rev-vdW-DF2": {"apart": {"CHOH*": "C to 3 Co; H to 1 Co", "CH*": "C to 3 Co", "OH*": "O to 3 Co"}, "along_the_path": {"before": {"eV_against_the_top_on_the_structures_mesh": -0.38, "parting_C1–O3_Å": 1.46, "bonded": "C to 2 Co; O to 1 Co"}, "top": {"eV_against_the_top_on_the_structures_mesh": 0.0, "parting_C1–O3_Å": 1.95, "bonded": "C to 3 Co; O to 1 Co"}, "after": {"eV_against_the_top_on_the_structures_mesh": -1.5, "parting_C1–O3_Å": 3.04, "bonded": "C to 3 Co; O to 3 Co"}}, "at_the_top": {"bonds_to_the_slab_Å": {"C1–Co(s)": [1.84, 1.84, 2.29], "O3–Co(s)": [1.93]}, "own_bonds_Å": {"C1–H2": 1.1, "O3–H4": 0.98}, "bader_charge_e": -0.68, "bader_charges_e": {"C1": -0.37, "H2": 0.1, "O3": -0.95, "H4": 0.53}, "work_function_eV": {"clean": 5.21, "with_it": 4.95}, "d_band_centre_of_the_bonded_atoms_when_clean_eV": -1.39, "moment_of_the_cell_μB": {"clean": 106.89, "with_it": 105.32}, "largest_move_of_a_slab_atom_Å": 0.12, "wavenumbers_cm-1": "326i 48 102 405 431 534 548 622 707 934 3021 3593", "structure_Å": "C1 0.00 0.00 1.35; H2 -0.03 -0.35 2.39; O3 -0.07 1.82 2.04; H4 0.82 1.95 2.43; Co(s) -1.27 -0.26 0.04; Co(s) 0.01 1.93 0.12; Co(s) 1.29 -0.25 0.06"}}, "run_times": ["a search for a fragment's poses with the learned potential PET-MAD (68 atoms): 153 s on 16 vCPUs (Intel Xeon).", "a search for a step's saddles with the learned potential PET-MAD (68 atoms): 1,135 s on 16 vCPUs (Intel Xeon).", "rev-vdW-DF2 search for a saddle and its ends in our DFT code, with the learned potential PET-MAD choosing the steps, 2 runs (68 atoms): 615 to 844 s each on 16 vCPUs (AMD EPYC, Intel Xeon).", "rev-vdW-DF2 relaxation of a slab in our DFT code (64 atoms): 82 s on 16 vCPUs (Intel Xeon).", "rev-vdW-DF2 single point on a slab in our DFT code, with a search for lower electronic states, 3 runs (64 to 68 atoms): 138 to 294 s each on 16 vCPUs (AMD EPYC, Intel Xeon).", "r²SCAN+rVV10 single point on a slab in our DFT code, with a search for lower electronic states, 2 runs (64 to 68 atoms): 241 to 355 s each on 16 vCPUs (AMD EPYC).", "optB88-vdW single point on a slab in our DFT code, with a search for lower electronic states, 2 runs (64 to 68 atoms): 277 to 282 s each on 16 vCPUs (AMD EPYC, Intel Xeon).", "RPBE single point on a slab in our DFT code, with a search for lower electronic states, 2 runs (64 to 68 atoms): 124 to 177 s each on 16 vCPUs (AMD EPYC).", "searches for saddles and their ends with a learned potential, and not DFT (68 atoms): 13 s on one shared H100.", "rev-vdW-DF2 force constants of an adsorbate by finite differences in our DFT code (68 atoms): 449 s on 16 vCPUs (AMD EPYC)."]}